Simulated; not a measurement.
{"formula": "CaPbMnSe3", "space_group": "Cmcm", "property": "magnetic ground state among collinear orders", "method": {"name": "r²SCAN+rVV10", "program": "dft", "known_error": "On insulators without a U in our tests, it told rightly whether a magnet has a net moment or is an antiferromagnet in 124 of 135, missed measured ordered moments by 0.4 μB on average, and gave an order to 9 of 22 that really have none. Its competing phases and elements may have used any of our builds. Put on one zero, their energies agreed within 0.13 meV per atom in nine of ten, but about one magnetic run in fifty ended in another state."}, "notes": ["The moments are spins alone, and a site's is that within a sphere whose radius is about 0.4 of its atom's shortest bond.", "A label such as Se2 counts that element's sites, in the structure's order.", "The values with spin–orbit coupling rest on a further run, with no atom moved and the spins started along c. All the others leave it out.", "Without spin–orbit coupling, the gap in r²SCAN+rVV10 of a compound of Pb, Bi or Po can be far wider than the real one, as it is in PbTe and Bi₂Te₃.", "With spin–orbit coupling a gap in r²SCAN+rVV10 is usually too narrow, so it needn't be nearer the real one than the gap without."], "caution": "Some of these results are doubtful; see the notes after them.", "values": {"magnetic_order": "antiferromagnetic", "kind_of_order_is_decided_in_this_method": true, "net_moment_μB_per_formula_unit": 0.0, "site_moments_μB": {"Mn": [4.11, -4.11], "Se2": [0.03, -0.03]}, "with_spin_orbit": {"sizes_of_spin_moments_μB": {"Mn": 4.1}}, "without_it_on_the_same_k_points": {"sizes_of_spin_moments_μB": {"Mn": 4.11}}, "list_of_orders": [{"order": "the ground state's order (spins opposed in all of the Mn–Mn pairs at 4.15 Å, none at 5.58 Å and half at 7.12 Å)", "energy_meV_per_magnetic_atom": -72}, {"order": "spins opposed in all of the Mn–Mn pairs at 4.15 Å, half at 5.58 Å and half at 7.12 Å", "energy_meV_per_magnetic_atom": -68}, {"order": "spins opposed in all of the Mn–Mn pairs at 4.15 Å, all at 5.58 Å and half at 7.12 Å", "energy_meV_per_magnetic_atom": -64}, {"order": "spins opposed in none of the Mn–Mn pairs at 4.15 Å, all at 5.58 Å and all at 7.12 Å", "energy_meV_per_magnetic_atom": -27}, {"order": "parallel spins", "energy_meV_per_magnetic_atom": 0}]}, "structure": {"cell": {"a": 4.13, "b": 13.602, "c": 11.087}, "sites": [["Ca", "4a", 0, 0, 0], ["Pb", "4c", 0, 0.2369, 0.25], ["Mn", "4c", 0, 0.5259, 0.25], ["Se", "4c", 0, 0.9194, 0.25], ["Se", "8f", 0, 0.3584, 0.5756]], "relaxed_in": "r²SCAN+rVV10", "starting_structure": "a calculated one from the Open Quantum Materials Database"}, "ground_state": {"method": "r²SCAN+rVV10", "program": "dft", "energy_above_hull_meV_per_atom": 93}, "notes_on_the_results": {"notes": ["By their coarse meshes of k-points, the list's energies can be several meV off.", "Spins are opposed in all of the Mn–Mn pairs at 4.13 Å and in none at 5.59 Å. The spins form alternating (110) layers, 4.0 Å apart.", "This is the lowest state found from nine collinear starts. The list's distances and energies, per Mn, are from rougher runs with fewer k-points, on the structure relaxed from parallel spins. With the two compared states relaxed and with the full k-points, this state lies 75 meV per Mn below parallel spins. The list leaves out further states, from −24 up.", "The ground state's band edges weren't searched for again with spin–orbit coupling, so its gap with that may be too wide."]}}